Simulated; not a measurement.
{"formula": "KHC4O4F2", "space_group": "Pbcm", "property": "orbital make-up of the electronic states", "method": {"name": "r²SCAN+rVV10, with Löwdin's projections of the states", "program": "our DFT code", "known_error": "In our tests on 61 crystals, our DFT code and VASP agreed within 0.05 eV on a centre and 1 point on a share nine times in ten, but another choice of orbitals often changes a share by 10 to 60% of itself, and typically moves a centre by 0.1 eV, or by 0.3 for an early metal's d and 0.7 for a metal's p."}, "notes": ["Our DFT code projects the states on free atoms' orbitals, made orthogonal by Löwdin's method, and our own script averages over energy, so counts and shares are approximate.", "A shell's centre is the mean energy of the middle 80% of its filled states, over all its element's atoms, and its marks are the means around their 10% and 90% points. Its count includes its share of the bonds, so a formally empty shell has one too.", "Energies are from the valence-band top, and states are counted down to −12 eV, or −17 for K 3p. A shell may have gaps between its marks, so its centre is a mean and needn't be a level. Weight in a distant band can pull a mark far out, and the centre too.", "The shares of the highest filled and the lowest empty state are means over any states that are degenerate with them. Those within 0.3 eV can differ, since a flatter band nearby can outweigh that state.", "The rest of the states lies in shells that aren't named, such as most elements' outer s, or in no orbital, as between the atoms. Most metals' empty p shells aren't projected on, so their neighbours' counts and shares take in part of that weight.", "The remaining notes are on the crystal's structure and ground state.", "The gap in r²SCAN+rVV10 is typically 20 to 30% too narrow, by our tests."], "caution": "Some of these results are doubtful; see the notes after them.", "structure": {"cell": {"a": 4.547, "b": 8.014, "c": 15.363}, "sites": [["K", "4c", 0.21, 0.25, 0], ["H", "4d", 0.4446, 0.185, 0.25], ["C", "8e", 0.1492, 0.5023, 0.2063], ["C", "8e", 0.3375, 0.5943, 0.1428], ["O", "8e", 0.2785, 0.5788, 0.065], ["O", "8e", 0.4508, 0.1842, 0.1722], ["F", "8e", 0.0504, 0.5949, 0.6673]], "relaxed_in": "r²SCAN+rVV10", "starting_structure": "a measured one from the Crystallography Open Database"}, "values": {"filled_shells": {"K 3p": {"electrons_per_atom": 6.0, "centre_eV": -10.55, "lower_mark_eV": -10.6, "upper_mark_eV": -10.4}, "H 1s": {"electrons_per_atom": 0.4, "centre_eV": -8.27, "lower_mark_eV": -9.6, "upper_mark_eV": -3.4}, "C 2p": {"electrons_per_atom": 2.1, "centre_eV": -5.71, "lower_mark_eV": -10.3, "upper_mark_eV": -0.3}, "O 2p": {"electrons_per_atom": 4.7, "centre_eV": -2.73, "lower_mark_eV": -7.2, "upper_mark_eV": -0.3}, "F 2p": {"electrons_per_atom": 5.3, "centre_eV": -5.47, "lower_mark_eV": -8.5, "upper_mark_eV": -2.7}}, "shares_within_0.3_eV_of_the_valence_band_top_percent": {"O 2p": 62, "C 2p": 26, "F 2p": 11, "the rest": 2}, "shares_within_0.3_eV_of_the_conduction_band_bottom_percent": {"C 2p": 63, "O 2p": 29, "F 2p": 5, "the rest": 3}, "shares_of_the_highest_filled_state_percent": {"C 2p": 54, "F 2p": 23, "O 2p": 20, "the rest": 2}, "shares_of_the_lowest_empty_state_percent": {"C 2p": 63, "O 2p": 29, "F 2p": 5, "the rest": 3}}, "ground_state": {"method": "r²SCAN+rVV10", "program": "our DFT code", "energy_above_hull_meV_per_atom": 270, "magnetic_order": "none"}, "notes_on_the_results": {"notes": ["What a shell has below the lowest energy that is counted, as in the 2s bands of N, O and F, is left out, so its count can be short. That limit may run through a band here, so the marks and centres of C 2p may depend on it.", "The highest energy at which K 3p holds most of the states is −10.45 eV, and the next band begins 0.75 eV above that."]}, "run_times": {"this_property": ["Our DFT code, r²SCAN+rVV10 single point with density of states (48 atoms, 54 k-points, 336-point k-mesh for the density of states): 81 s on 16 vCPUs (AMD EPYC)."]}}